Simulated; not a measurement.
{"formula": "YCu4", "space_group": "I4/mmm", "property": "optical response and colour of a metal", "method": {"name": "r²SCAN", "program": "dft", "known_error": "In our tests on 21 metals, its reflectance near 633 nm missed the measured one by 4 percentage points in the median, but by 19 to 28 in copper, TiN and AuAl₂, and in an earlier test by 38 in VN."}, "notes": ["The spectrum is that of independent particles, without local fields or spin–orbit coupling. The free electrons' damping isn't calculated, but taken as 0.1 eV. The transitions between bands are smeared by 0.1 eV, and their lifetimes, which would smooth peaks and dips, are left out.", "A reflectance is a flat surface's at normal incidence, and the colour is that of its mirror reflection in daylight. They and ε are means over polarisations. The film is free-standing and has that mean ε, and the sunlight is AM1.5G. The sphere is far smaller than the wavelength, and a value for a range is a mean over photon energy. The dip is the lowest clear local minimum from 390 to 750 nm, and its place is only rough.", "r²SCAN puts the filled d bands of Cu too high, so any transitions from them begin too low, in a true metal by some tenths of an eV.", "The lowest plasmon is taken as the first energy at which ε₁ rises through zero with an ε₂ under 2, or under 5 if that zero is sharp. The strongest peak of energy loss can lie far higher. Over 8 eV ε₁ often grazes zero, so the plasmon can be many eV wide, and another zero could have counted. Its energy hasn't been tested against measurement."], "values": {"unscreened_plasma_energy_of_free_electrons_eV": 5.98, "least_unscreened_plasma_energy_over_polarisations_eV": 5.1, "polarisation_of_plasmon_and_onset": "across c", "lowest_plasmon_eV": 11.64, "interband_onset_eV": null, "reflectance_percent": {"450 nm": 43, "550 nm": 53, "633 nm": 68, "650 nm": 71}, "permittivity_at_633_nm": {"ε1": -9.3, "ε2": 8.3}, "dip_in_reflectance": {"wavelength_nm": 470, "reflectance_percent": 42}, "interband_ε2": {"0.5 eV": 63, "0.75 eV": 30, "1 eV": 31, "1.25 eV": 34, "1.5 eV": 15, "2 eV": 7.7, "3 eV": 9.2, "5 eV": 6.7}, "plasmonic_quality_−ε1/ε2_at_633_nm": 1.1, "colour_CIELAB": {"L*": 79, "a*": 9, "b*": 12, "C*": 15}, "sunlight_absorbed_by_an_opaque_piece_percent": 32, "daylight_through_a_10_nm_film_percent": 46, "width_of_hyperbolic_range_eV": 0.0, "absorption_of_a_small_sphere_in_water_um2_per_um3": {"400 to 700 nm": 26, "700 to 1350 nm": 3.7}, "mean_interband_ε2_from_800_to_2500_nm": 32}, "structure": {"cell": {"a": 5.815, "c": 4.5}, "sites": [["Y", "2a", 0, 0, 0], ["Cu", "8j", 0.1973, 0.5, 0]], "relaxed_in": "r²SCAN", "starting_structure": "a guess, made by putting other elements into a known structure and scaling its cell"}, "ground_state": {"method": "r²SCAN", "program": "dft", "energy_above_hull_meV_per_atom": 91, "magnetic_order": "none"}, "notes_on_the_results": {"notes": ["The free electrons' plasma energy is 5.98 eV (6.4 across c and 5.1 along c). The plasmon is given for light polarised across c, where the crystal conducts best. With the transitions between bands, the lowest plasmon lies at 11.64 eV, where that polarisation's ε₁ rises through zero and ε₂, with the free electrons' part, is 1.1.", "Up to 8 eV, the mean ε₂ of the transitions between bands has a local peak of 9.7 at 3.1 eV. For light polarised across c, the ε₂ of the transitions between bands is already over 1 at 0.3 eV, the lowest energy that is looked at, so no onset is given. A clear window, in which it stays under 1 just above the plasmon, is looked for only where the plasmon lies under 5 eV.", "At 633 nm, depending on the polarisation, it reflects 70% across c and 66% along c, a contrast of 4 points.", "Between 0.5 and 5 eV, a small sphere of it in water absorbs with its most prominent peak at 2.25 eV, where its cross-section for each volume is 32 μm² per μm³ and ε is −1.7 + 5.1i for the polarisation that absorbs most. By 5 eV that cross-section has risen further, to 77. The sphere's plasmon needs ε₁ near −3.5 and a small ε₂.", "From 2.35 eV to 3.62 eV, ε₁ is negative for one polarisation and positive for another. But to count as hyperbolic it has to be larger in size than ε₂ in both, and no such range is 0.05 eV wide. Within that stretch it comes nearest at 2.92 eV, where ε is −3.6 + 8.7i across c and 5.8 + 9.2i along c.", "The remaining notes are on the crystal's structure and ground state.", "The crystal's relaxation began in space group I4/m with 5 atoms in the primitive cell, and ended within 0.03 Å of the higher symmetry of space group I4/mmm."]}, "run_times": {"this_property": ["r²SCAN single point with independent-particle optics (5 atoms, 768 k-points, 384-point k-mesh for the optics, 74 bands, k·p interpolation between the k-points): 39 s on 4 vCPUs (AMD EPYC)."]}}